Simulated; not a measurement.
{"formula": "MgGaSn2", "space_group": "P4/mmm", "property": "relaxed structure and formation energy", "method": {"name": "r²SCAN", "program": "dft", "known_error": "On alloys and other crystals with few anions or none in our tests, it missed measured formation enthalpies by 0.05 eV per atom and volumes by 1.5% on average. Its competing phases and elements may have used any of our builds. Put on one zero, their energies agreed within 0.13 meV per atom in nine of ten, but about one magnetic run in fifty ended in another state."}, "notes": ["The values with spin–orbit coupling rest on a further run, with no atom moved. All the others leave it out.", "The hull is built from a list of measured and predicted phases of these elements, in the same method. Most of those were relaxed by a learned potential and then loosely by DFT, which in a few left the potential's cell as it was.", "The states at the Fermi level are averaged over about 0.1 eV.", "The formation energy is relative to hcp Mg, α-Ga and grey Sn.", "Our list of phases has no other structure of this formula, so none was compared.", "r²SCAN puts grey tin, the reference for Sn, about 0.1 eV per atom too far below white tin, the metal (against the real difference in Mehl et al., arXiv:2010.07168). So a metal's formation energy can be about 0.1 eV too high for each Sn atom, as our fit to measured intermetallics also finds, with a wide scatter. That changes its energy above the hull only where elemental Sn is a competing phase."], "caution": "Some of these results are doubtful; see the notes after them.", "structure": {"cell": {"a": 3.332, "c": 8.41}, "sites": [["Mg", "1a", 0, 0, 0], ["Ga", "1b", 0, 0, 0.5], ["Sn", "2h", 0.5, 0.5, 0.2523]], "relaxed_in": "r²SCAN", "before_relaxation": {"source": "a calculated one from the Alexandria database", "space_group": "P4/mmm", "cell": {"a": 3.599, "c": 7.359}, "sites": [["Mg", "1a", 0, 0, 0], ["Ga", "1b", 0, 0, 0.5], ["Sn", "2h", 0.5, 0.5, 0.2552]]}}, "values": {"formation_energy_eV_per_atom": 0.076, "energy_above_hull_meV_per_atom": 182, "cohesive_energy_eV_per_atom": 2.69, "band_gap_eV": 0.0, "states_at_fermi_level_per_eV_per_atom": 0.39, "unenhanced_sommerfeld_coefficient_mJ_per_K2_per_mol_of_atoms": 0.92, "density_g_per_cm3": 5.9, "volume_Å3_per_atom": 23.33, "magnetic_order": "none", "formation_energy_with_spin_orbit_eV_per_atom": 0.078, "band_gap_with_spin_orbit_eV": 0.0, "states_at_fermi_level_with_spin_orbit_per_eV_per_atom": 0.39, "dimensions_of_bonding": 3, "is_polar": false, "nearest_neighbours_Å": {"Ga–Sn": 3.14, "Mg–Sn": 3.17}, "neighbours": {"Mg": "8 Sn at 3.17 Å and 4 Mg at 3.33 Å", "Ga": "8 Sn at 3.14 Å and 4 Ga at 3.33 Å [cuboctahedron]", "Sn": "4 Ga at 3.14 Å, 4 Mg at 3.17 Å and 4 Sn at 3.33 Å [cuboctahedron]"}, "lowest_mixture_of_other_formulas": [{"formula": "Sn", "share_of_atoms": 0.425}, {"formula": "Mg2Ga5", "space_group": "I4/mmm", "share_of_atoms": 0.35, "formation_energy_eV_per_atom": -0.137, "structure_is_from": "the Materials Project"}, {"formula": "Mg2Sn", "space_group": "Fm-3m", "share_of_atoms": 0.225, "formation_energy_eV_per_atom": -0.26, "structure_is_from": "the Materials Project"}], "energy_above_that_mixture_meV_per_atom": 182}, "notes_on_the_results": {"notes": ["DFT reaches this structure both by itself and after a learned potential has taken the relaxation's first steps. No distortion of lower symmetry was looked for, except any that an order of spins or orbitals brings, so the crystal may be unstable against one.", "The crystal's relaxation moved far from the starting structure.", "No moments survive from a start with parallel spins."]}, "run_times": {"relaxation_and_ground_state": ["The learned potential PET-MAD, first guess at the structure, which DFT may not use (4 atoms): 14 s on 4 vCPUs (AMD EPYC).", "r²SCAN single point, 4 runs (4 atoms): from 7 s (100 k-points, spin-polarised) to 10 s (384 k-points, spin-polarised, light settings) on 4 vCPUs (Intel Xeon), summing to 32 s.", "r²SCAN relaxation, 5 runs (4 atoms): from 5 s (384 k-points, 2 steps) to 26 s (384 k-points, 10 steps) on 4 vCPUs (Intel Xeon), summing to 58 s.", "r²SCAN relaxation (4 atoms, 2,250 k-points, 7 steps): 15 s on 16 vCPUs (Intel Xeon).", "r²SCAN single point with band energies (4 atoms, 486 k-points, bands at 234 k-points): 14 s on 4 vCPUs (Intel Xeon).", "r²SCAN single point with density of states (4 atoms, 2,023 k-points): 20 s on 4 vCPUs (Intel Xeon).", "r²SCAN+SOC single point with density of states (4 atoms, 2,023 k-points): 19 s on 16 vCPUs (Intel Xeon).", "Together these used 18 vCPU-minutes."]}}